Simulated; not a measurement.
{"subject": "Diffusion of one Ru adatom on one layer of pseudomorphic Co on Cu(100)", "series": ["Adatoms on one layer of pseudomorphic Co on Cu(100), in which the adatom changes", "Ru adatoms on Cu(100), with a pseudomorphic cap beneath them, in which the cap changes"], "method": {"PBEsol": "Plane-wave PAW in the DFT code, with a cutoff of 420 eV (the middle of a smooth one), 3 × 3 k-points centred on Γ, Gaussian smearing of 0.15 eV extrapolated to zero, and a dipole correction. Spin is collinear, with a free moment. Each site and saddle is converged to 0.03 eV/Å on DFT's own forces, and each saddle's DFT curvature along its path is negative or nearly zero, unless a doubt says otherwise. Forces had an SCF tolerance of 1e-6 eV an atom, which is looser than the default. Each energy had the default, and the program's search for lower electronic states. In a magnetic slab that search keeps the order of the slab's moments.", "r²SCAN+rVV10": "Converged in the same way at its own lattice constant (-0.1%), with a cutoff of 510 eV. Its points began at PBEsol's, and it had no search of its own for other sites or paths.", "RPBE": "Converged in the same way at its own lattice constant (+3.1%), with a cutoff of 420 eV. Its points began at PBEsol's, and it had no search of its own for other sites or paths.", "search": "The learned potential PET-OMat-S v1.0.0, corrected to this case's 15 PBEsol points, proposed the structures. From 5 unlike places it found 1 site and traced 1 path between sites, and 2 exchanges with one surface atom, of which DFT followed the lowest if it came within about 0.6 eV of the hops. Every energy here is DFT's, but which sites a saddle joins, and the stability of each point in other directions, rest on that corrected potential.", "left_out": "The energies have no zero-point or thermal part, and no spin–orbit coupling. The cell is neutral, and the surface has no defects but those named."}, "known_errors": ["No measurement on a strained, capped, alloyed or partly covered metal was compared. Against 87 measured barriers on flat faces, mostly of metals, r²SCAN+rVV10's median error is 26% (0.08 eV), more often too high than too low, which misses our mark of 20%. Between cases that share an adatom or a substrate and differ by over 0.1 eV, it has the right order in 169 of 186 pairs, with a mean error of 47% of the mean difference. The measurements have errors too, and those of different laboratories sometimes differ severalfold. On the 67 that all three have, the median errors are 25% in r²SCAN+rVV10, 26% in PBEsol and 19% in RPBE.", "Against 26 measured adsorption energies of metal atoms, nearly all on metals, r²SCAN+rVV10's median error is 26% (0.53 eV; always guessing the measured median gives 15%), and it binds too strongly in 21. That misses our mark of 10%.", "A harder search from other starts, begun on another potential, was made for 24 random cases of this sort. It changed none of 31 barriers by over 0.03 eV, and 2 more had a value in only one of the searches. Rearranged structures are only met by chance, and it met one over 0.1 eV below the usual search's lowest in 1 of those cases. In one its lowest site was 1.6 eV (20%) higher.", "In 15 random cases on flat metals, two more layers with a finer k-mesh and more vacuum changed barriers by a mean of 0.01 eV (2% of their mean size) and at most 0.03 eV, and adsorption energies by a mean of 0.04 eV (1% or less of their mean size) and at most 0.14 eV. In 1 case the larger cell gave no barrier. In one more the two cells' lowest sites were unlike structures, 2.8 eV apart.", "In 11 random cases on flat metals, a wider cell changed barriers by a mean of 0.01 eV (3% of their mean size) and at most 0.07 eV, and adsorption energies by a mean of 0.04 eV (1% of their mean size) and at most 0.11 eV. In one more the two cells' lowest sites were unlike structures, 1.1 eV apart."], "meanings": "An adsorption energy is from the clean slab and the free atom, and is negative where the atom binds. A barrier for hopping is the highest saddle on the lowest route that was found from the adatom's lowest site to a copy of it, less that site's energy. A structure counts as rearranged, and not as a site, if an atom of the slab has left its place, or if the adatom lies over 2 Å below where it would touch the slab from above (by covalent radii). In an exchange the adatom takes a surface atom's place, and that atom becomes the adatom. Its barrier also counts from the lowest site.", "doubts": ["Some of these results are doubtful; see the notes after them."], "energies_eV": {"barrier for hopping, in the easiest direction": {"PBEsol": 0.902, "r²SCAN+rVV10": 0.737, "RPBE": 0.715}, "barrier for exchange with a surface atom": {"PBEsol": 0.348, "r²SCAN+rVV10": 1.17, "RPBE": 0.448}, "adsorption energy": {"PBEsol": -6.613, "r²SCAN+rVV10": -5.493, "RPBE": -5.092}, "adsorption energy in the rearranged structure": {"PBEsol": -6.998}}, "agreement_between_methods": ["The barrier for hopping spans 0.187 eV among these 3 methods, or 24% of their mean size.", "The adsorption energy spans 1.521 eV among these 3 methods, or 27% of their mean size.", "Of the easiest hop and exchange, the easiest hop is lower in r²SCAN+rVV10, while exchange is lower in PBEsol and RPBE.", "They agree on the sign of each energy that more than one of them gives."], "rates_per_second": {"about": "At 25, 100, 250 and 400 °C, for crossing one copy of that saddle from the site that its barrier counts from, by transition-state theory with no tunnelling or recrossing. Every method takes PBEsol's prefactors, which treat the adatom alone, on a held slab, as a quantum harmonic oscillator. The prefactors haven't been checked against measurements, and an error of 0.1 eV in a barrier changes a rate 49-fold at 25 °C and 5.6-fold at 400 °C.", "hopping, in the easiest direction": {"prefactor": "2.6e12, 2.6e12, 2.7e12, 2.7e12 (from vibrations of 3.9, 3.9 and 4.6 THz at the site, and 4.7 and 5.5 THz across the saddle)", "PBEsol": "1.5e-3, 1.7e0, 5.4e3, 4.7e5", "r²SCAN+rVV10": "9.2e-1, 2.9e2, 2.1e5, 8.0e6", "RPBE": "2.2e0, 5.8e2, 3.4e5, 1.2e7", "fastest_over_slowest": "1.4e3, 3.4e2, 63, 25"}, "exchange with a surface atom": {"prefactor": "2.6e12, 2.6e12, 2.7e12, 2.7e12 (assumed to be that for hopping in the easiest direction, so these rates may be tenfold off or more)", "PBEsol": "3.5e6, 5.3e7, 1.2e9, 6.6e9", "r²SCAN+rVV10": "4.4e-8, 4.2e-4, 1.4e1, 4.6e3", "RPBE": "7.1e4, 2.4e6, 1.3e8, 1.2e9", "fastest_over_slowest": "7.8e13, 1.3e11, 8.3e7, 1.4e6"}}, "routes_in_PBEsol": {"barrier for hopping, in the easiest direction": "Routes of this height span the whole plane. On the corrected potential one of them has 1 move, of 2.5 Å, and advances by (0.0, 2.5) Å.", "barrier for exchange with a surface atom": "On the corrected potential the Co atom that is pushed out ends 3.7 Å from where the adatom was."}, "sites_and_saddles_in_PBEsol": {"lowest site": {"place": "a fourfold hollow", "nearest_neighbours_A": "4 Co at 2.34, 1 Cu at 2.82", "height_over_the_clean_slab's_outermost_atom_A": 1.27, "most_displaced_atom_of_the_slab": "Co, by 0.23 Å", "adatom's_Bader_charge_e": -0.23, "adatom's_Hirshfeld_moment_muB_along_the_top_layer's": 1.33, "change_in_the_work_function_eV": -0.19, "atoms_around_the_adatom_A": "Ru 0.00 0.00 0.00; Co 1.42 1.42 -1.21; Co 1.42 -1.42 -1.21; Co -1.42 -1.42 -1.21; Co -1.42 1.42 -1.21; Cu 0.00 0.00 -2.82; Cu 2.51 0.00 -2.99; Cu 0.00 -2.51 -2.99; Cu 0.00 2.51 -2.99; Cu -2.51 0.00 -2.98; Co 3.79 1.28 -1.28; Co 3.79 -1.28 -1.28"}, "saddle of the hop": {"energy_over_the_lowest_site_eV": 0.902, "place": "a bridge", "nearest_neighbours_A": "2 Co at 2.20", "height_over_the_clean_slab's_outermost_atom_A": 1.5, "most_displaced_atom_of_the_slab": "Co, by 0.29 Å", "adatom's_Bader_charge_e": -0.08, "adatom's_Hirshfeld_moment_muB_along_the_top_layer's": 1.9, "change_in_the_work_function_eV": -0.27, "adatom's_rough_share_of_the_motion_along_the_path": 0.91, "atoms_around_the_adatom_A": "Ru 0.00 0.00 0.00; Co 1.54 0.00 -1.58; Co -1.54 0.00 -1.58; Co 1.25 2.45 -1.43; Co 1.25 -2.45 -1.43; Co -1.25 2.45 -1.43; Co -1.25 -2.45 -1.43; Cu 0.00 1.24 -3.20; Cu 0.00 -1.24 -3.20; Co 3.84 0.00 -1.53; Co -3.84 0.00 -1.53"}, "saddle of the exchange": {"energy_over_the_lowest_site_eV": 0.348, "nearest_neighbours_A": "1 Co at 2.27, 2 Co at 2.28, 1 Cu at 2.52, 1 Co at 2.58", "height_over_the_clean_slab's_outermost_atom_A": 0.75, "most_displaced_atom_of_the_slab": "Co, by 1.15 Å, with its neighbours 2 Co at 2.20, 1 Ru at 2.27, 1 Cu at 2.34 Å", "adatom's_Bader_charge_e": -0.2, "adatom's_Hirshfeld_moment_muB_along_the_top_layer's": 1.04, "change_in_the_work_function_eV": 0.05, "adatom's_rough_share_of_the_motion_along_the_path": 0.42, "atoms_around_the_adatom_A": "Ru 0.00 0.00 0.00; Co -1.59 -1.59 -0.33; Co 1.95 -0.96 -0.70; Co -0.96 1.95 -0.70; Cu 0.46 0.46 -2.43; Co 1.76 1.76 -0.71; Cu 0.35 -2.01 -2.32; Cu -2.02 0.35 -2.32; Co -0.73 -3.58 -0.70; Co -3.58 -0.73 -0.70; Co 1.70 -3.37 -0.75; Co -3.37 1.70 -0.75; Cu 2.95 0.43 -2.51; Cu 0.43 2.95 -2.51; Cu -2.14 -2.14 -2.53"}, "end of the exchange": {"nearest_neighbours_A": "1 Co at 2.38, 2 Co at 2.49, 1 Cu at 2.55, 2 Cu at 2.58, 1 Cu at 2.61, 2 Co at 2.70", "height_over_the_clean_slab's_outermost_atom_A": 0.13, "most_displaced_atom_of_the_slab": "Co, by 2.34 Å, with its neighbours 1 Co at 2.24, 2 Co at 2.29, 1 Ru at 2.38 Å", "place": "in the place of the atom that it pushed out", "adatom's_Bader_charge_e": -0.2, "adatom's_Hirshfeld_moment_muB_along_the_top_layer's": 1.15, "change_in_the_work_function_eV": -0.15, "atoms_around_the_adatom_A": "Ru 0.00 0.00 0.00; Co -1.45 -1.45 1.21; Co -0.08 2.48 -0.13; Co 2.48 -0.08 -0.13; Cu 1.19 1.19 -1.91; Cu 1.17 -1.35 -1.86; Cu -1.35 1.17 -1.86; Cu -1.35 -1.35 -1.78; Co -2.70 -0.01 -0.07; Co -0.01 -2.70 -0.07; Co 2.40 2.40 -0.13; Co -2.61 2.41 -0.13; Co 2.41 -2.61 -0.12; Cu -0.10 -0.10 -3.65; Co -2.73 -2.73 -0.10"}}, "clean_surface": {"work_function_eV": {"PBEsol": 4.96, "r²SCAN+rVV10": 4.82, "RPBE": 4.54}, "top_layer's_d_band_centre_from_the_Fermi_level_eV": {"PBEsol": {"Co": -1.38}}, "largest_Hirshfeld_moment_of_an_atom_muB": {"PBEsol": 1.8, "r²SCAN+rVV10": 2.04, "RPBE": 1.9}}, "free_atom": {"moment_muB": {"PBEsol": 4.0, "r²SCAN+rVV10": 4.0, "RPBE": 4.0}}, "notes_on_the_results": {"doubts": ["The search met a structure in which the atom has gone beneath the surface, or displaced or reacted with its atoms, and which is 0.39 eV lower in PBEsol. So any barriers are those of a metastable adatom. In PBEsol that structure is the exchange's end."]}, "run_times": ["r²SCAN+rVV10 relaxation of a bulk metal in the DFT code (1 atoms): 8 s on 8 vCPUs (AMD EPYC).", "r²SCAN+rVV10 relaxation of a clean slab (80 atoms): 4,000 s on 16 vCPUs (AMD EPYC).", "PBEsol relaxation of a bulk metal in the DFT code (1 atoms): 7 s on 8 vCPUs (AMD EPYC).", "PBEsol relaxation of a clean slab, 2 runs (80 atoms): 44 to 218 s each on 16 vCPUs (AMD EPYC).", "search for sites and paths on the learned potential PET-OMat-S v1.0.0 (81 atoms): 177 s on 8 vCPUs (AMD EPYC).", "PBEsol single points that steer the search in the DFT code, 3 runs (81 atoms): 126 to 278 s each on 16 vCPUs (AMD EPYC).", "search for sites and paths on the learned potential PET-OMat-S v1.0.0, corrected to the DFT points so far, 2 runs (81 atoms): 178 to 239 s each on 8 vCPUs (AMD EPYC).", "PBEsol points that settle a minimum, and its search for lower states, in the DFT code, 2 runs (81 atoms): 1,257 to 2,271 s each on 16 vCPUs (Intel Xeon).", "PBEsol points that settle a saddle, and its search for lower states, in the DFT code, 2 runs (81 atoms): 377 to 398 s each on 16 vCPUs (AMD EPYC).", "PBEsol single point of a clean slab, with the search for lower states, in the DFT code (80 atoms): 221 s on 16 vCPUs (AMD EPYC).", "PBEsol states of a free atom in the DFT code (1 atoms): 14 s on 8 vCPUs (AMD EPYC).", "PBEsol single points for the adatom's vibrations in the DFT code, 2 runs (81 atoms): 301 to 671 s each on 16 vCPUs (AMD EPYC, Intel Xeon).", "r²SCAN+rVV10 single point of a clean slab, with the search for lower states, in the DFT code (80 atoms): 2,545 s on 16 vCPUs (AMD EPYC).", "r²SCAN+rVV10 states of a free atom in the DFT code (1 atoms): 43 s on 8 vCPUs (AMD EPYC).", "r²SCAN+rVV10 points that settle a minimum, and its search for lower states, in the DFT code (81 atoms): 9,769 s on 16 vCPUs (Intel Xeon Platinum 8259CL).", "r²SCAN+rVV10 points that settle a saddle, and its search for lower states, in the DFT code, 2 runs (81 atoms): 4,223 to 9,555 s each on 16 vCPUs (Intel Xeon, Intel Xeon 6975P-C).", "RPBE relaxation of a bulk metal in the DFT code (1 atoms): 6 s on 8 vCPUs (AMD EPYC).", "RPBE relaxation of a clean slab, 2 runs (80 atoms): 89 to 459 s each on 16 vCPUs (AMD EPYC).", "RPBE single point of a clean slab, with the search for lower states, in the DFT code (80 atoms): 403 s on 16 vCPUs (AMD EPYC).", "RPBE states of a free atom in the DFT code (1 atoms): 16 s on 8 vCPUs (AMD EPYC).", "RPBE points that settle a minimum, and its search for lower states, in the DFT code (81 atoms): 3,319 s on 16 vCPUs (Intel Xeon).", "RPBE points that settle a saddle, and its search for lower states, in the DFT code, 2 runs (81 atoms): 928 to 1,237 s each on 16 vCPUs (AMD EPYC)."]}